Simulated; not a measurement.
{"formula": "CsTl2Br4", "space_group": "Cmcm", "property": "relaxed structure and formation energy", "method": {"name": "r²SCAN+rVV10", "program": "our DFT code", "known_error": "On compounds with a large volume per atom in our tests, it missed measured formation enthalpies by 0.06 eV per atom and volumes by 1.7% on average. Its competing phases and elements may have used any of our builds. Put on one zero, their energies agreed within 0.13 meV per atom in nine of ten, but about one magnetic run in fifty ended in another state."}, "notes": ["A learned potential took the relaxation's first steps, and DFT finished it. No distortion of lower symmetry was looked for, except any that an order of spins or orbitals brings, so the crystal may be unstable against one.", "The values with spin–orbit coupling rest on a further run, with no atom moved. All the others leave it out. In our tests on six compounds, our DFT code and VASP differed by 0.01 eV per atom on average in the coupling's effect on the formation energy.", "The hull is built from a list of measured and predicted phases of these elements, in the same method. Most of those were relaxed by a learned potential and then loosely by DFT, which in a few left the potential's cell as it was.", "Without spin–orbit coupling, which lowers free atoms of Tl, Pb, Bi and Po, the cohesive energy is too high.", "The states at the Fermi level are averaged over about 0.1 eV.", "A label such as Br1 counts that element's sites, in the structure's order.", "The formation energy is relative to bcc Cs, hcp Tl and solid Br₂.", "Our list of phases has no other structure of this formula, so none was compared."], "structure": {"cell": {"a": 4.716, "b": 13.373, "c": 16.068}, "sites": [["Cs", "4c", 0, 0.1111, 0.25], ["Tl", "8f", 0, 0.3715, 0.0676], ["Br", "4a", 0, 0, 0], ["Br", "4c", 0, 0.4044, 0.25], ["Br", "8f", 0, 0.2796, 0.6056]], "relaxed_in": "r²SCAN+rVV10", "before_relaxation": {"source": "a calculated one from the Alexandria database", "space_group": "Cmcm", "cell": {"a": 4.742, "b": 14.665, "c": 15.991}, "sites": [["Cs", "4c", 0, 0.1121, 0.25], ["Tl", "8f", 0, 0.3708, 0.0659], ["Br", "4a", 0, 0, 0], ["Br", "4c", 0, 0.4181, 0.25], ["Br", "8f", 0, 0.2724, 0.6058]]}}, "values": {"formation_energy_eV_per_atom": -1.12, "energy_above_hull_meV_per_atom": 83, "cohesive_energy_eV_per_atom": 2.75, "band_gap_eV": 0.0, "states_at_fermi_level_per_eV_per_atom": 0.51, "unenhanced_sommerfeld_coefficient_mJ_per_K2_per_mol_of_atoms": 1.21, "density_g_per_cm3": 5.65, "volume_Å3_per_atom": 36.19, "magnetic_order": "none", "list_of_orders": [{"order": "parallel spins", "energy_meV_per_magnetic_atom": -0.3}, {"order": "no moments", "energy_meV_per_magnetic_atom": 0}], "formation_energy_with_spin_orbit_eV_per_atom": -1.079, "band_gap_with_spin_orbit_eV": 0.0, "states_at_fermi_level_with_spin_orbit_per_eV_per_atom": 0.51, "dimensions_of_bonding": 3, "is_polar": false, "nearest_neighbours_Å": {"Tl–Br": 2.96, "Cs–Br": 3.62}, "neighbours": {"Cs": "9 Br at 3.62 to 4.28 Å", "Tl": "6 Br at 2.96 to 3.17 Å [TlBr₆ octahedron, angles 82 to 105°]", "Br1": "4 Tl at 3.11 Å and 2 Cs at 4.28 Å", "Br2": "2 Tl at 2.96 Å (163° apart) and 3 Cs (2 at 3.63 and 1 at 3.92 Å)", "Br3": "3 Tl (1 at 3.04 and 2 at 3.17 Å) and 2 Cs at 3.62 Å"}, "lowest_mixture_of_other_formulas": [{"formula": "Cs11Tl6Br29", "space_group": "C2", "share_of_atoms": 0.548, "formation_energy_eV_per_atom": -1.36, "structure_is_by_analogy": true}, {"formula": "TlBr", "space_group": "Pm-3m", "share_of_atoms": 0.429, "formation_energy_eV_per_atom": -0.954, "structure_is_from": "the Materials Project"}, {"formula": "CsBr", "space_group": "Pm-3m", "share_of_atoms": 0.024, "formation_energy_eV_per_atom": -2.06, "structure_is_from": "the Materials Project"}], "energy_above_that_mixture_meV_per_atom": 83}, "notes_on_the_results": {"notes": ["Through its 6 Br, Tl shares edges with 5 Tl, and corners with 3 Tl (Tl–Br–Tl 163 to 180°). That count leaves out Cs.", "This is the lowest state found from seven collinear starts. The list's distances and energies, per Tl or Br atom, are from rougher runs with fewer k-points, on the structure relaxed from parallel spins. With the two compared states relaxed and with the full k-points, the lowest of them loses its moments."]}, "run_times": {"relaxation_and_ground_state": ["The learned potential PET-MAD, first guess at the structure, which DFT may not use (14 atoms): 8 s on 4 vCPUs (Intel Xeon).", "Our DFT code, r²SCAN+rVV10 single point, 3 runs (14 atoms): from 19 s (40 k-points, light settings) to 35 s (24 k-points, spin-polarised) on 4 vCPUs (Intel Xeon), summing to 77 s.", "Our DFT code, r²SCAN+rVV10 single point, 7 runs (spin-polarised, light settings): from 9 s to 50 s (both of those: 14 atoms, 40 k-points) on 16 vCPUs (Intel Xeon), summing to 2.3 min.", "Our DFT code, r²SCAN+rVV10 relaxation, 4 runs (14 atoms): from 15 s to 38 s (both of those: 225 k-points, spin-polarised, 2 steps) on 16 vCPUs, summing to 1.8 min.", "Our DFT code, r²SCAN+rVV10 single point with band energies (14 atoms, 96 k-points, bands at 118 k-points): 29 s on 16 vCPUs (Intel Xeon).", "Our DFT code, r²SCAN+rVV10 single point with density of states (14 atoms, 54 k-points, 432-point k-mesh for the density of states): 21 s on 16 vCPUs (Intel Xeon).", "Our DFT code, r²SCAN+rVV10+SOC single point with density of states (14 atoms, 54 k-points, 432-point k-mesh for the density of states): 76 s on 16 vCPUs (Intel Xeon).", "Together these used 1.7 vCPU-hours."]}}